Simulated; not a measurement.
{"formula": "K3Pa2NpN6", "space_group": "C2/m", "property": "altermagnetism and spin splitting", "method": {"name": "r²SCAN", "program": "dft", "known_error": "Its classing of a given order agreed with a second analysis for all 137 antiferromagnets in our tests, so it is as sure as the calculated order and structure."}, "notes": ["These values belong to the calculated collinear order, which may well not be the real one, and another order would have others.", "In the calculated order, spins are opposed in half of the Np–Np pairs at 6.17 Å and in all at 6.24 Å. The real crystal's pattern can be another.", "The values leave out spin–orbit coupling.", "The remaining notes are on the crystal's structure and ground state.", "Few compounds of Pa have been made, so a missing competing phase is likelier than usual.", "A partly filled 5f shell has several states in r²SCAN, and a calculation can end in one that is up to 0.1 eV per atom above the lowest, with another gap and another ranking of the magnetic orders.", "The moments on neptunium are the spins alone, without the orbital moment, which opposes the spin and is usually as large or larger. The real moments on neptunium, and their order, may be quite different, or they may vanish.", "r²SCAN puts the filled 5f levels of neptunium too high and the empty ones too low, so the real gap may be much wider than r²SCAN's.", "With spin–orbit coupling a gap in r²SCAN is usually too narrow, so it needn't be nearer the real one than the gap without.", "r²SCAN can choose the wrong magnetic order, or give one to a crystal that really has none."], "structure": {"cell": {"a": 6.245, "b": 10.654, "c": 6.729, "beta": 108.8}, "sites": [["K", "2a", 0, 0, 0], ["K", "4g", 0, 0.3356, 0], ["Pa", "4h", 0, 0.1652, 0.5], ["Np", "2d", 0, 0.5, 0.5], ["N", "4i", 0.2142, 0, 0.6643], ["N", "8j", 0.2147, 0.3373, 0.659]], "relaxed_in": "r²SCAN", "starting_structure": "a calculated one from the Alexandria database"}, "values": {"is_altermagnet": false, "largest_spin_moment_within_a_sphere_μB": 1.94}, "ground_state": {"method": "r²SCAN", "program": "dft", "energy_above_hull_meV_per_atom": 27, "magnetic_order": "antiferromagnetic"}, "notes_on_the_results": {"notes": ["It isn't an altermagnet, since a translation takes one spin's atoms to the other's, which makes the two spins' bands the same at every k-point. None of the orders that were searched is one."]}}